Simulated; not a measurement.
{"property": "capture of carriers at a defect's level", "host": "zinc-blende GaAs", "formula": "GaAs", "space_group": "F-43m", "defect": "B on a site of Ga next to an interstitial H", "symbol": "B_Ga–H_i", "level": "(+1/0)", "series": ["Capture at the levels of B_Ga–H_i in zinc-blende GaAs", "Capture at the (+1/0) level of B_Ga in zinc-blende GaAs, alone and with a neighbouring defect", "Capture at the (+1/0) level of H_i in zinc-blende GaAs, alone and with a neighbouring defect"], "method": "Every value is calculated by DFT, and not measured, in our plane-wave PAW DFT code. Each is under its method's name: the screened hybrid HSE06; DD-r²SCAN, which is r²SCAN with a share of 1/ε∞ = 0.086 of unscreened exact exchange; the middle-range hybrid HISS; or plain r²SCAN, whose gap is too narrow. The cell has 216 sites, on r²SCAN's lattice, with one mean-value k-point and smooth cutoffs centred on 480 eV (HSE06 and HISS) and 510 eV (DD-r²SCAN and r²SCAN). The defect's runs and the band edges take large frozen cores for As. Each charge's start came from a search of many sites, shapes and spins in r²SCAN and HSE06, on an earlier build. HSE06 relaxed those starts. To find two states that a downhill path joins, one charge's structure is then given the other charge and relaxed. Each method relaxed both states at those spins, and followed each along the line through the minima, with closed shells kept unpolarised. Lower electronic states were searched for at both minima's structures, and not at the other points. The points take a looser SCF tolerance than the default, which moved a test's energy by under 0.2 meV. Where the carrier leaves its orbital on the defect, the difference of the two curves is extended as a straight line. Levels have Kumagai and Oba's correction (Phys. Rev. B 89, 195205), and count from that method's own band edges. The ions beyond the cell are added, as a second vibration that a point charge displaces, to the relaxation energies, Huang–Rhys factors, light, barriers and cross-sections. Cross-sections follow Alkauskas, Yan and Van de Walle (Phys. Rev. B 90, 075202), on each method's anharmonic curves. All take HSE06's electron–phonon coupling with the bands within 26 meV of the edge, uncorrected for the cell's charge, and a point charge's Sommerfeld factor at HSE06's harmonic mean mass. That analysis is by our own code. There is no spin–orbit coupling, dispersion term, vibrational entropy or narrowing of the gap by vibrations.", "lab_check": {"result": "This kind missed most of the marks that were set before it was compared with measurements. Only its levels passed. The figures are HSE06's, mostly for Si, Ge and GaN, and no gate oxide or silicon nitride was checked.", "levels": "Passed in HSE06 and DD-r²SCAN, and missed in the other two. 55 of 57 were found, and missed by 0.13 eV on average (10% of the gap), and by up to 0.67. DD-r²SCAN's missed by 0.13, HISS's by 0.18 and r²SCAN's by 0.28. Differences within a host missed by 0.14 eV, which is 90% of their mean size, though those over 0.2 eV had the right sign in 93% of pairs. The only three in oxides (Ga₂O₃ and ZnO) were all about 0.4 eV too shallow (34 to 71% of their depth). HSE06's gaps of GaN and AlN are 8% too narrow, and the other hybrids' 5 to 16% too wide. Oxides' gaps may be further off.", "relaxation_energies": "Missed. 20 were too large by 0.17 eV on average (53% of the measured mean), as an offset and not a factor, and the other hybrids' were larger still. In GaN about 0.07 eV of that comes from how the measured ones are defined. Changes within a host were good to 28%, and those over 0.1 eV had the right sign in 96% of pairs. Ten phonon energies were 37% too low, largely as they leave out the ions beyond the cell.", "light": "Missed. All 16 energies were too low, by 0.45 eV on average (17%; DD-r²SCAN's missed by 12% and HISS's by 11%) and by up to 1.3 in ZnO, though changes over 0.2 eV within a host all had the right sign. Ten widths in GaN were within 11% on average, but their order was unreliable.", "cross_sections": "Missed badly. 30 of 44 got a value. The 16 that release under three times their relaxation energy were off by a median factor of 10, and by up to 10⁵. The other 14 were off by a median factor of about 6,000, and by up to 10¹⁰ or more, nearly all too low, as were all 7 at attractive centres.", "barriers": "Missed. The cross-sections' own had a value for only 11, which missed by 0.02 eV on average, or as much as their size. Of the 16 classical barriers on the curves, 8 were under 0.1 eV, and the rest were 0.12 to 2.3 eV. So a high barrier or a small cross-section here doesn't show that the real capture is slow."}, "known_error": "A random sample, of 69 levels of 25 defects, was repeated in HSE06 in a cell about twice as large, at one k-point. In gaps over 2 eV the levels moved by 0.3% of the gap on average, the relaxation energies by 1.5% of their mean and the barriers by 5% of theirs. In narrower gaps those were 1.3%, 7% and 27%, the last mostly in a few cases. Cross-sections typically moved under twofold, but at worst by over 10⁵ (in Ge). By the later, fuller set of those repeats, about one in nine distances between the minima, and one in seven Huang–Rhys factors, moved by 10% or more. Searching 26 crossings in all coordinates changed their barriers by about 20% of their mean, and lowered 5 by over 0.1 eV. In a small cell, VASP's HSE06 repeated 172 sums of the two relaxation energies to 0.3% of their mean in the wider gaps, and to 0.5% in the narrower. In one more it ended in another electronic state, and was 55% higher. A barrier that rests on an extended curve is rough. Searching 61 defects again, with three times the random moves, found a lower state at 7 of their 183 stable charges (4%).", "definitions": "Q is the mass-weighted distance along the straight line from the higher charge's minimum (x = 0) to the lower's (x = 1). A charge's relaxation energy is its energy at the other's structure above its own minimum. Its phonon energy is from the cell's curvature along Q about that minimum, and its Huang–Rhys factor counts the phonons in its relaxation. A barrier on the curves is the least classical energy at which the two states meet, with the carrier at its band's edge. Tunnelling or a crossing off the line can make a real activation energy far lower, and a repulsive centre's field adds to it. Marcus's is (released − λ)²/4λ, for the mean relaxation energy λ, where the two are within twofold. A capture is inverted if it releases more than the final charge's relaxation energy. Light's energies are vertical ones, between the level and that band's edge. They're given where they lie in the gap and both charges keep the carrier on the defect, and don't show that it glows. A width is at half height, for a Gaussian. It takes one vibration along the line for all those in the cell, and so is narrower than they would give wherever soft and stiff ones both take part. A cross-section is for direct capture by many phonons alone, into one final structure, and is the coefficient over √(3kT/m), with the density-of-states mass. It leaves out capture through excited or hydrogen-like states, other vibrations, Auger capture and light, so a real one can be far larger. The carrier is taken to be in its band, though many oxides trap holes by themselves. A host's atom between the sites, with an empty site beside it, has sometimes just swung aside by about 1 Å, with its bonds whole. A small v is a vacancy.", "notes_with_values_in_HSE06_unless_they_name_another_method": ["Some of these results are doubtful; see the notes after them."], "band_gap_eV": {"HSE06": 1.35, "DD-r²SCAN": 1.35, "HISS": 1.72, "r²SCAN": 0.96}, "level_above_valence_band_eV": {"HSE06": 0.39, "DD-r²SCAN": 0.35, "HISS": 0.49, "r²SCAN": 0.2}, "distance_between_the_minima_u½Å": {"HSE06": 2.33, "DD-r²SCAN": 2.24, "HISS": 2.31, "r²SCAN": 2.15}, "longest_move_of_an_atom_Å": {"HSE06": 0.24, "DD-r²SCAN": 0.25, "HISS": 0.33, "r²SCAN": 0.23}, "part_of_each_relaxation_energy_from_ions_beyond_the_cell_eV": 0.01, "states": [{"charge": 1, "net_spin_μB": 0, "structure_in_HSE06": "One B lies 0.43 Å from a 4-fold site of Ga, with 1 H at 1.53 Å and 3 As at 2.10 Å. One H lies between the sites, with 1 B at 1.53 Å and 1 As at 1.61 Å. Those two atoms are 1.53 Å apart.", "relaxation_energy_eV": {"HSE06": 0.42, "DD-r²SCAN": 0.41, "HISS": 0.55, "r²SCAN": 0.33}, "phonon_energy_meV": {"HSE06": 33, "DD-r²SCAN": 34, "HISS": 49, "r²SCAN": 31}, "Huang_Rhys_factor": {"HSE06": 13.0, "DD-r²SCAN": 12.0, "HISS": 11.0, "r²SCAN": 11.0}}, {"charge": 0, "net_spin_μB": 1, "structure_in_HSE06": "One B lies 0.37 Å from a 4-fold site of Ga, with 1 H at 1.23 Å and 3 As at 2.12 Å. One H lies between the sites, with 1 B at 1.23 Å and 1 As at 2.02 Å. Those two atoms are 1.23 Å apart.", "relaxation_energy_eV": {"HSE06": 0.45, "DD-r²SCAN": 0.44, "HISS": 0.62, "r²SCAN": 0.37}, "phonon_energy_meV": {"HSE06": 35, "DD-r²SCAN": 37, "HISS": 58, "r²SCAN": 33}, "Huang_Rhys_factor": {"HSE06": 13.0, "DD-r²SCAN": 12.0, "HISS": 11.0, "r²SCAN": 11.0}}], "electron_capture": {"reaction": "B_Ga–H_i(+1) + e⁻ → B_Ga–H_i(0)", "centre": "attractive", "energy_released_eV": {"HSE06": 0.96, "DD-r²SCAN": 0.99, "HISS": 1.23, "r²SCAN": 0.76}, "barrier_on_the_curves_eV": {"HSE06": 1.0, "DD-r²SCAN": 1.45, "HISS": "not found, as the level stops moving", "r²SCAN": 0.45}, "Marcus's_barrier_eV": {"HSE06": 0.16, "DD-r²SCAN": 0.19, "HISS": 0.18, "r²SCAN": 0.12}, "emitted_light_eV": {"HSE06": 0.52, "DD-r²SCAN": 0.56, "HISS": 0.61, "r²SCAN": 0.39}, "its_width_at_0_K_eV": {"HSE06": 0.19, "DD-r²SCAN": 0.19, "HISS": 0.17, "r²SCAN": 0.18}, "doubts_on_the_cross_section": "An attractive centre often captures much faster through its hydrogen-like states.", "direct_multiphonon_cross_section_at_300_K_cm²": {"HSE06": 1.5e-19, "DD-r²SCAN": 9.4e-21, "r²SCAN": 1.7e-17}, "its_range_among_the_hybrids_in_decades": 1.2, "in_HSE06": {"coupling_eV_per_u½Å": 0.021, "coupling_taken_at": "B_Ga–H_i(0)", "Sommerfeld_factor_at_300_K": 3.2, "coefficient_at_300_K_cm³_per_s": 7.3e-12, "cross_section_cm²": {"150 K": 5.6e-20, "450 K": 4.7e-19}, "its_activation_energy_near_300_K_eV": 0.06}}, "hole_capture": {"reaction": "B_Ga–H_i(0) + h⁺ → B_Ga–H_i(+1)", "centre": "neutral", "energy_released_eV": {"HSE06": 0.39, "DD-r²SCAN": 0.35, "HISS": 0.49, "r²SCAN": 0.2}, "barrier_on_the_curves_eV": {"HSE06": 0.0, "DD-r²SCAN": 0.0, "HISS": 0.01, "r²SCAN": 0.02}, "Marcus's_barrier_eV": {"HSE06": 0.0, "DD-r²SCAN": 0.0, "HISS": 0.0, "r²SCAN": 0.02}, "absorbed_light_that_frees_the_carrier_eV": {"HSE06": 0.83, "DD-r²SCAN": 0.79, "HISS": 1.11, "r²SCAN": 0.57}, "direct_multiphonon_cross_section_at_300_K_cm²": {"HSE06": 4e-15, "DD-r²SCAN": 3.3e-15, "HISS": 3.8e-15, "r²SCAN": 1.1e-15}, "its_range_among_the_hybrids_in_decades": 0.1, "in_HSE06": {"coupling_eV_per_u½Å": 0.0085, "coupling_taken_at": "B_Ga–H_i(+1)", "Sommerfeld_factor_at_300_K": 1.0, "coefficient_at_300_K_cm³_per_s": 6.1e-08, "cross_section_cm²": {"150 K": 6.8e-15, "450 K": 2.7e-15}, "its_activation_energy_near_300_K_eV": -0.02}}, "agreement_between_methods": {"the_level_lies": {"in the gap's lower half": "HSE06, DD-r²SCAN, HISS and r²SCAN"}, "the_lower_barrier_on_the_curves_is": {"the hole's": "HSE06, DD-r²SCAN and r²SCAN"}, "the_electron's_capture_is": {"inverted": "HSE06, DD-r²SCAN, HISS and r²SCAN"}, "the_hole's_capture_is": {"not inverted": "HSE06, DD-r²SCAN, HISS and r²SCAN"}, "range_of_λ_among_the_hybrids_as_percent_of_its_mean": 33}, "atoms_in_HSE06": {"orbital_that_takes_the_carrier": "By Löwdin's projections at x = 0.5 and one k-point, which can make like atoms differ, it has 42% on As1 (mostly p) and 21% on B1 (mostly p), and 6% on the half of the atoms that is furthest from the defect.", "bonds_and_near_distances_that_change_most_Å_from_+1_to_0": ["As1–H1 1.611 → 2.019", "B1–H1 1.530 → 1.228", "Ga2–As1 2.477 → 2.424", "Ga1–As1 2.477 → 2.424", "Ga3–As1 2.476 → 2.425", "As4–Ga4 2.500 → 2.450"], "columns": "atom | place at x = 0, in Å from the defect's middle | move to x = 1, in Å | moments at x = 0 and 1, in μB | Bader charges likewise", "nearest_atoms": ["H1 | 0.44 0.45 0.44 | -0.13 -0.15 -0.13 | 0.00 0.05 | -0.29 -0.53", "B1 | -0.44 -0.45 -0.44 | 0.04 0.03 0.04 | 0.00 0.12 | 0.26 0.67", "As1 | 1.38 1.36 1.38 | 0.10 0.10 0.10 | 0.00 0.52 | -0.34 -0.58", "As2 | 1.03 -1.50 -1.50 | -0.03 -0.03 -0.03 | 0.00 0.01 | -0.61 -0.66", "As3 | -1.50 -1.50 1.03 | -0.03 -0.03 -0.03 | 0.00 0.01 | -0.61 -0.66", "As4 | -1.50 1.02 -1.50 | -0.03 -0.03 -0.03 | 0.00 0.01 | -0.61 -0.66", "Ga1 | -0.23 2.70 2.71 | 0.04 0.01 0.01 | 0.00 0.02 | 0.81 0.81", "Ga2 | 2.71 2.70 -0.23 | 0.01 0.01 0.04 | 0.00 0.02 | 0.81 0.81", "Ga3 | 2.71 -0.24 2.71 | 0.01 0.04 0.01 | 0.00 0.02 | 0.81 0.81", "Ga4 | -3.02 -0.24 -3.02 | -0.01 0.01 -0.01 | 0.00 0.00 | 0.81 0.81"]}, "curves_in_HSE06": {"columns": "x | Q in u½Å | the cell's energy in eV above its own minimum, of B_Ga–H_i(+1) | of B_Ga–H_i(0). Brackets mark a point that the curve leaves out, as one charge's electrons are changing their state there or before it, and a dash one that wasn't obtained.", "points": ["-1.16 | -2.69 | 2.681 | 3.584", "-0.94 | -2.20 | 1.466 | 2.329", "-0.70 | -1.63 | 0.642 | 1.438", "-0.51 | -1.19 | 0.290 | 1.016", "0.00 | 0.00 | 0.000 | 0.430", "0.25 | 0.58 | 0.037 | 0.269", "0.50 | 1.17 | 0.125 | 0.138", "0.75 | 1.75 | 0.246 | 0.041", "1.00 | 2.33 | 0.405 | 0.000", "1.49 | 3.47 | (0.919) | 0.255", "1.71 | 4.00 | (1.357) | 0.644", "1.98 | 4.62 | (2.194) | 1.457", "2.22 | 5.17 | – | 2.669"]}, "host_crystal": {"primitive_cell_Å": ["2.8340 -2.8341 0.0000", "-2.8340 0.0000 -2.8340", "2.8340 2.8341 0.0000"], "supercell_matrix": [[3, 6, 3], [3, 0, 3], [3, 0, -3]], "nearest_image_Å": 17, "means_over_directions_in_r²SCAN": {"optical_permittivity": 11.67, "static_permittivity": 13.6, "mean_longitudinal_optical_phonon_meV": 36}, "masses_of_one_band_and_valley_in_HSE06": {"electron": {"density_of_states": 0.061, "harmonic_mean": 0.061}, "hole": {"density_of_states": 0.58, "harmonic_mean": 0.13}}}, "notes_on_the_results": {"notes_with_values_in_HSE06_unless_they_name_another_method": ["This B_Ga–H_i(+1) lies 0.04 eV above the lowest that was found at that charge, though at one k-point that may only reflect how it's turned. The level between the two charges' lowest states is at 0.43 eV from the valence band's edge.", "When the lowest B_Ga–H_i(+1) was given an electron, it relaxed to a state 0.92 eV above the lowest B_Ga–H_i(0).", "In HISS the level stops moving along the line before it reaches the conduction band. An excited state, which an extended curve may follow, or other motions could still take it there, so this doesn't show that electrons are captured slowly.", "In this host bonds that should be equal can come out slightly unequal. "]}, "run_times": ["HSE06 relaxation and search for lower electronic states in our DFT code, 4 runs (217 atoms): 43 to 68 s each on one H100.", "HSE06 in our DFT code: both charges' relaxations, the points of both curves, and the searches for lower electronic states (217 atoms): 446 s on one H100.", "HSE06 relaxation of the perfect supercell, and band edges in the primitive cell, in our DFT code (216 atoms): 14 s on one H200.", "HSE06 electron–phonon couplings with the band edges in our DFT code (217 atoms): 513 s on one H100.", "DD-r²SCAN in our DFT code: both charges' relaxations, the points of both curves, and the searches for lower electronic states (217 atoms): 520 s on one H100.", "DD-r²SCAN relaxation of the perfect supercell, and band edges in the primitive cell, in our DFT code (216 atoms): 17 s on one H100.", "HISS in our DFT code: both charges' relaxations, the points of both curves, and the searches for lower electronic states (217 atoms): 539 s on one H100.", "HISS relaxation of the perfect supercell, and band edges in the primitive cell, in our DFT code (216 atoms): 37 s on one H100.", "r²SCAN in our DFT code: both charges' relaxations, the points of both curves, and the searches for lower electronic states (217 atoms): 3,812 s on 32 vCPUs (AMD EPYC 9755).", "r²SCAN relaxation of the perfect supercell, and band edges in the primitive cell, in our DFT code (216 atoms): 69 s on 32 vCPUs (AMD EPYC 9755)."]}